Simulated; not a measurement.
{"formula": "C18H36N8O8S2", "space_group": "P-1", "property": "relaxed structure and formation energy", "method": {"name": "r²SCAN+rVV10", "program": "dft", "known_error": "On molecular and organic crystals with hydrogen in our tests, none with a Hubbard U, it put 14 formation energies 0.1 eV per atom below their measured enthalpies, and made volumes 5% too small, on average. Its competing phases and elements may have used one too. Put on one zero, their energies agreed within 0.13 meV per atom in nine of ten, but about one magnetic run in fifty ended in another state."}, "notes": ["The hull is built from a list of measured and predicted phases of these elements, in the same method. Most of those were relaxed by a learned potential and then loosely by DFT, which in a few left the potential's cell as it was.", "The formation energy leaves out zero-point energy, which matters with so much hydrogen, and in our tests those of compounds rich in N–H bonds lay 0.06 to 0.19 eV per atom below their measured enthalpies.", "An organic compound can lie far above the hull and still keep, since its bonds change only over high barriers.", "The groups are judged by their atoms' distances, and leave out bonds to metals.", "A label such as C1 counts that element's sites, in the structure's order.", "The formation energy is relative to graphite, H₂ molecules, O₂ molecules, N₂ molecules and orthorhombic S₈.", "Our list of phases has no other structure of this formula, so none was compared.", "The gap in r²SCAN+rVV10 is typically 20 to 30% too narrow, by our tests."], "values": {"formation_energy_eV_per_atom": -0.42, "energy_above_hull_meV_per_atom": 99, "cohesive_energy_eV_per_atom": 4.45, "band_gap_eV": 3.56, "gap_is_direct": false, "least_direct_gap_eV": 3.61, "density_g_per_cm3": 1.51, "volume_Å3_per_atom": 8.48, "magnetic_order": "none", "covalent_groups_of_non_metals_per_formula_unit": {"C7H12O4": 1, "C7H10O4": 1, "C2H7N4S": 2}, "dimensions_of_bonding": 1, "is_polar": false, "nearest_neighbours_Å": {"H–N": 1.02, "C–H": 1.09, "H–O": 1.21, "C–O": 1.23, "C–N": 1.32, "C–S": 1.69}, "neighbours": {"C1, C2, C4, C5 and C9": "2 H at 1.09 to 1.10 Å (105 to 107° apart) and 2 C at 1.50 to 1.52 Å (C–C–C 110 to 116°)", "C3": "2 N at 1.33 and 1.38 Å (114° apart) and 1 S at 1.69 Å", "C6 and C8": "2 O at 1.23 to 1.30 Å (122 to 123° apart) and 1 C at 1.50 to 1.51 Å", "C7": "3 N (2 at 1.32 and 1 at 1.37 Å)", "H1 and H2": "2 O at 1.21 Å (180° apart)", "H3, H5, H6, H7, H9, H11, H12, H14, H16 and H19": "1 C at 1.09 to 1.10 Å", "H4, H8, H13 and H17": "1 N at 1.02 to 1.03 Å, facing 1 O at 1.76 to 1.86 Å (N–H···O 148 to 175°)", "H10": "1 N at 1.02 Å, facing 1 S at 2.42 Å (N–H···S 171°)", "H15": "1 N at 1.04 Å, facing 1 O at 1.71 Å (N–H···O 178°)", "H18": "1 N at 1.02 Å, facing 1 S at 2.17 Å (N–H···S 138°)", "O1 and O3": "1 C at 1.23 to 1.24 Å", "O2 and O4": "1 H at 1.21 Å and 1 C at 1.29 to 1.30 Å", "N1, N3 and N4": "2 H at 1.02 to 1.04 Å (118 to 123° apart) and 1 C at 1.32 to 1.33 Å", "N2": "1 H at 1.03 Å and 2 C at 1.37 and 1.38 Å (C–N–C 130°)", "S": "1 C at 1.69 Å"}, "lowest_mixture_of_other_formulas": [{"formula": "(NH4)2CO3·H2O", "space_group": "Pnma", "share_of_atoms": 0.472, "formation_energy_eV_per_atom": -0.855, "structure_is_from": "OQMD"}, {"formula": "(NH4)2S", "space_group": "Fm-3m", "share_of_atoms": 0.306, "formation_energy_eV_per_atom": -0.377, "structure_is_from": "OQMD"}, {"formula": "C", "share_of_atoms": 0.222}], "energy_above_that_mixture_meV_per_atom": 99}, "structure": {"cell": {"a": 5.275, "b": 10.332, "c": 11.717, "alpha": 73.23, "beta": 87.79, "gamma": 88.4}, "sites": [["C", "2i", 0.0232, 0.748, 0.0717], ["C", "2i", 0.0699, 0.5961, 0.1115], ["C", "2i", 0.0969, 0.737, 0.4026], ["C", "2i", 0.129, 0.626, 0.7653], ["C", "2i", 0.161, 0.4738, 0.818], ["C", "2i", 0.2272, 0.8305, 0.9917], ["C", "2i", 0.298, 0.9391, 0.2607], ["C", "2i", 0.346, 0.8342, 0.6269], ["C", "2i", 0.3642, 0.6858, 0.6919], ["H", "1a", 0, 0, 0], ["H", "1f", 0.5, 0, 0.5], ["H", "2i", -0.0024, 0.786, 0.1497], ["H", "2i", -0.0189, 0.9363, 0.3626], ["H", "2i", 0.0361, 0.3519, 0.2914], ["H", "2i", 0.113, 0.5597, 0.034], ["H", "2i", 0.0937, 0.6738, 0.8367], ["H", "2i", 0.1097, 0.1144, 0.2475], ["H", "2i", 0.1563, 0.2277, 0.9749], ["H", "2i", 0.1436, 0.3905, 0.4849], ["H", "2i", 0.2052, 0.4296, 0.7447], ["H", "2i", 0.237, 0.5728, 0.1666], ["H", "2i", 0.236, 0.2206, 0.5126], ["H", "2i", 0.3261, 0.4518, 0.8752], ["H", "2i", 0.3881, 0.1261, 0.1518], ["H", "2i", 0.4137, 0.6319, 0.626], ["H", "2i", 0.3914, 0.0696, 0.8436], ["H", "2i", 0.5041, 0.7735, 0.2586], ["H", "2i", 0.4728, 0.3277, 0.25], ["O", "2i", 0.1777, 0.9077, 0.6534], ["O", "2i", 0.1939, 0.9612, 0.9615], ["O", "2i", 0.4136, 0.7765, 0.9562], ["O", "2i", 0.4834, 0.1208, 0.4564], ["N", "2i", 0.1069, 0.2914, 0.5254], ["N", "2i", 0.1199, 0.8726, 0.3439], ["N", "2i", 0.264, 0.0709, 0.2173], ["N", "2i", 0.4922, 0.8761, 0.2246], ["S", "2i", 0.303, 0.6141, 0.3892]], "relaxed_in": "r²SCAN+rVV10", "before_relaxation": {"source": "a measured one from the Crystallography Open Database", "space_group": "P-1", "cell": {"a": 5.413, "b": 10.624, "c": 12.271, "alpha": 69.95, "beta": 84.72, "gamma": 85.73}, "sites": [["C", "2i", 0.0195, 0.7477, 0.0694], ["C", "2i", 0.0598, 0.5974, 0.1102], ["C", "2i", 0.091, 0.7386, 0.3988], ["C", "2i", 0.1333, 0.6225, 0.7621], ["C", "2i", 0.1627, 0.4711, 0.8136], ["C", "2i", 0.2168, 0.8282, 0.9864], ["C", "2i", 0.2937, 0.9424, 0.2611], ["C", "2i", 0.3402, 0.831, 0.6219], ["C", "2i", 0.3598, 0.6824, 0.6843], ["H", "1a", 0, 0, 0], ["H", "1f", 0.5, 0, 0.5], ["H", "2i", 0.0012, 0.7755, 0.1373], ["H", "2i", 0.002, 0.925, 0.3617], ["H", "2i", 0.0121, 0.3532, 0.2827], ["H", "2i", 0.0873, 0.5679, 0.0434], ["H", "2i", 0.1074, 0.6596, 0.8246], ["H", "2i", 0.137, 0.112, 0.2476], ["H", "2i", 0.1365, 0.2295, 0.9675], ["H", "2i", 0.141, 0.377, 0.4961], ["H", "2i", 0.1959, 0.4355, 0.7504], ["H", "2i", 0.2068, 0.5718, 0.1539], ["H", "2i", 0.214, 0.221, 0.5198], ["H", "2i", 0.3066, 0.4481, 0.8594], ["H", "2i", 0.369, 0.122, 0.1674], ["H", "2i", 0.3927, 0.6382, 0.6268], ["H", "2i", 0.405, 0.069, 0.8346], ["H", "2i", 0.496, 0.795, 0.25], ["H", "2i", 0.4984, 0.3377, 0.2686], ["O", "2i", 0.174, 0.9028, 0.6465], ["O", "2i", 0.1866, 0.9576, 0.9554], ["O", "2i", 0.3977, 0.7748, 0.9498], ["O", "2i", 0.4858, 0.1227, 0.4572], ["N", "2i", 0.1109, 0.2892, 0.531], ["N", "2i", 0.1159, 0.8748, 0.3428], ["N", "2i", 0.265, 0.0732, 0.2218], ["N", "2i", 0.4823, 0.8811, 0.2229], ["S", "2i", 0.2933, 0.6178, 0.3836]]}}, "measured": ["Measured at 295 K: a = 5.413 Å, b = 10.624 Å, c = 12.271 Å, α = 69.95°, β = 84.72° and γ = 85.73° (Janczak, Crystal Growth & Design, 2015; COD 4516445). The relaxed volume is 7.4% smaller. In the measured cell, the relaxed fractional coordinates put every atom but H within 0.13 Å of its measured place, and every H within 0.33 Å. A measured place of H is often rough, above all where it was found with X-rays, which hardly see H and put it too near the atom that it is bonded to."], "notes_on_the_results": {"notes": ["DFT reaches this structure both by itself and after a learned potential has taken the relaxation's first steps. No distortion of lower symmetry was looked for, except any that an order of spins or orbitals brings, so the crystal may be unstable against one.", "Its volume ends 7% smaller than in the measured structure from which it began. The calculation leaves out thermal and zero-point expansion.", "The strongest bonds, judged by their lengths, form chains and separate C₂H₇N₄S groups, and the shortest contact between those is H–O at 1.71 Å. Between atoms other than H it is O–N at 2.73 Å.", "No moments survive from a start with parallel spins.", "The band gap is indirect, from Γ to the zone-boundary point k = (0.5, 0.5, 0). The least direct gap lies at a point near k = (0.46, 0.56, 0.38). Here k is in the reciprocal axes of the conventional cell."]}, "run_times": {"relaxation_and_ground_state": ["The learned potential PET-MAD, first guess at the structure, which DFT may not use (72 atoms): 53 s on 4 vCPUs (AMD EPYC).", "r²SCAN+rVV10 single point, 2 runs (72 atoms, 16 k-points, spin-polarised): 18 to 21 s each on 16 vCPUs (AMD EPYC).", "r²SCAN+rVV10 relaxation, 5 runs (72 atoms): from 17 s (12 k-points, 6 steps) to 41 s (16 k-points, 13 steps) on 16 vCPUs (AMD EPYC), summing to 2.1 min.", "r²SCAN+rVV10 single point with band energies, 3 runs (72 atoms, 16 k-points): from 13 s (bands at 15 k-points) to 29 s (bands at 46 k-points) on 16 vCPUs (AMD EPYC), summing to 70 s.", "Together these used 66 vCPU-minutes."]}}